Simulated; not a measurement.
{"formula": "Ti2PdAu2", "space_group": "C2/m", "property": "plasma frequency and Fermi velocity", "method": {"name": "r²SCAN", "program": "The DFT code and BoltzTraP2 26.3.1", "known_error": "In our tests on 28 metals, its plasma frequencies missed the measured ones by 13% in the median and were mostly too high, most of all in the magnets Fe and FeSn, at 1.7 and 2.6 times the measured."}, "notes": ["BoltzTraP2 interpolated the bands from 481 irreducible k-points. The sums over the Fermi surface are at 300 K, without spin–orbit coupling. The plasma frequency is Drude's, unscreened. All electrons are taken to have one mean free path λ, which isn't calculated. Correlations that make electrons heavier are left out.", "These are the figures of the magnetic order that is given, and can change much with that order.", "The remaining notes are on the crystal's structure and ground state.", "r²SCAN can give a metal moments that are too large, or that the real one lacks, and can choose the wrong order."], "caution": "The crystal's structure or ground state is in some doubt; see the notes after the results.", "structure": {"cell": {"a": 9.189, "b": 3.219, "c": 11.225, "beta": 98.5}, "sites": [["Ti", "4i", 0.048, 0, 0.3479], ["Ti", "4i", 0.1444, 0, 0.0644], ["Pd", "4i", 0.2651, 0, 0.7461], ["Au", "4i", 0.3525, 0, 0.4492], ["Au", "4i", 0.4376, 0, 0.1483]], "relaxed_in": "r²SCAN", "starting_structure": "a calculated one from the Alexandria database"}, "values": {"plasma_frequency_eV": 2.48, "rms_fermi_velocity_1e5_m_per_s": 2.81, "resistivity_times_mean_free_path_1e-16_ohm_m2": 25.7, "lowest_plasma_frequency_eV": 1.96, "highest_plasma_frequency_eV": 3.21, "resistivity_times_mean_free_path_along_best_axis_1e-16_ohm_m2": 17.6, "resistivity_times_mean_free_path_along_worst_axis_1e-16_ohm_m2": 35.3}, "ground_state": {"method": "r²SCAN", "program": "dft", "energy_above_hull_meV_per_atom": 42, "magnetic_order": "antiferromagnetic", "kind_of_order_is_decided_in_this_method": false}, "notes_on_the_results": {"notes": ["The plasma frequency is 3.21 eV along b, 2.06 at 14° from [10−1] and 1.96 at 21° from the normal to the bc plane, with a root mean square of 2.48. On their own k-mesh, these sums have 0.49 states per eV and atom at the Fermi level.", "The resistivity times λ is 17.6 × 10⁻¹⁶ Ω m² along b, 31.6 at 12° from [10−1] and 35.3 at 24° from the normal to the bc plane, with a harmonic mean of 25.7.", "The remaining notes are on the crystal's structure and ground state.", "The crystal's relaxation moved far from the starting structure.", "The magnetic order is undecided, since the lowest states are too close to rank with confidence."]}, "run_times": {"this_property": ["r²SCAN single point with band energies, 6 runs (20 atoms, 320 k-points, spin-polarised): from 60 s (bands at 88 k-points) to 4.2 min (bands at 320 k-points) on 16 vCPUs (Intel Xeon), summing to 15 min.", "BoltzTraP2, band interpolation and Boltzmann transport, 3 runs (20 atoms, 24 bands): from 4 s (88 irreducible k-points) to 5 s (481 irreducible k-points) on 4 vCPUs (AMD EPYC), summing to 14 s.", "Together these used 4.0 vCPU-hours."]}}